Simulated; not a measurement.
{"material": "amorphous Be₀.₈La₀.₂O₀.₆₇N₀.₂₉ on 4H-SiC", "family": "amorphous insulators on GaN and silicon carbide", "design": {"channel": "4H-SiC", "host": "Be", "guest": "La", "share": 0.2, "nitrogen": 0.3}, "what": "band alignment of amorphous Be₀.₈La₀.₂O₀.₆₇N₀.₂₉ on 4H-SiC(0001)", "method": "The line-up is the mean of 10 stacks in r²SCAN, and the insulator's edges are the median of 6 vibrating cells in dielectric-dependent PBE0. All were quenched with the learned potential PET-MAD. The channel's edges are HSE06's, with spin–orbit coupling. The code is our DFT code, but for the channel's lattice and spin–orbit shift and the permittivity, which are VASP's. The interfaces are abrupt, with no interlayer. A stack has a gap if r²SCAN gives it over 0.3 eV at its one k-point. The others are averaged in, and the barriers are unsound if they are the majority. The optical permittivity is from r²SCAN in VASP.", "check_against_measurements": {"summary": "Barriers for holes were compared with 18 photoemission values from three groups, mostly of simple oxides on GaN. A change of insulator within one group's values was 0.63 eV off, against 1.03 eV for predicting no change, but among the metal oxides alone it was hardly better than predicting no change. Barriers for electrons failed the same check (1.6 eV off, no better than no change), and oxynitrides, the interface's own dipole and the other properties are unchecked.", "properties": {"barrier for holes": {"bar": "missed, with an error in a change of 0.63 eV, where 0.5 was allowed and predicting no change gives 1.03", "least_change_taken_as_resolved": "0.65 eV"}}, "failed": {"barrier for electrons": "an error in a change of 1.63 eV, against a bar of 0.50 and 1.60 for predicting no change"}}, "known_limit": "Against 12 measured cases on GaN and SiC, ten of this method's conduction edges were within about 0.8 eV, as often high as low. MgO's was about 3 eV too low, and that of an oxide of Al and Ti 1.5 eV too high. So a change in the barrier for electrons between insulators was no better than predicting none.", "caveats": ["By our own rule, a cell is partly crystallised if its cations' strongest Bragg peak is over half a perfect crystal's. Glassy ones have 0.15 to 0.4 of it, and some lie between.", "The hybrid's gaps of these glasses can miss those of real films by about 2 eV either way. Silica's is 9.9 eV against a measured 8.9 (Afanas'ev and Stesmans, 2000), and MgO's barriers on GaN are 2.3 eV for holes and 0.1 for electrons, against a measured 1.2 and 2.8 (Supardan and colleagues, 2019)."], "percent_of_stacks_with_a_gap": 100.0, "channel_gap_ev": 3.137, "values": {"electron_barrier_ev": 0.825, "hole_barrier_ev": 1.179, "insulator_gap_ev": 5.141, "density_g_cm3": 3.949, "optical_permittivity": 3.769}, "standard_errors_of_sampling": {"electron_barrier_ev": 0.139, "hole_barrier_ev": 0.103, "insulator_gap_ev": 0.085, "density_g_cm3": 0.027, "optical_permittivity": 0.013}, "partly_crystallised_but_counted_with_the_rest": {"stacks": "0 of 10", "cells_of_the_glass": "0 of 6"}, "definitions": "The barrier for holes is the channel's valence edge less the insulator's, and that for electrons is the insulator's conduction edge less the channel's. By our own rule, the glass's valence edge passes over one filled level for every 20 anions, which in oxides usually puts it 0.2 to 0.7 eV under the highest, and with nitrogen can put it further. Its conduction edge passes over up to as many empty levels that are spread over fewer than ten atoms.", "run_times": ["r²SCAN and HSE06 on the channel's crystal in our DFT code (8 atoms): 8 s on 16 vCPUs (Intel Xeon).", "melt, quench and vibrations of the glass with PET-MAD, 6 runs (137 atoms): 2,754 to 4,425 s each on 4 vCPUs (AMD EPYC).", "r²SCAN relaxation of the glass in our DFT code, 6 runs (137 atoms): 261 to 776 s each on 16 vCPUs (Intel Xeon).", "levels of the glass in our DFT code, once with HSE06 and twice with dielectric-dependent PBE0, 6 runs (137 atoms): 295 to 473 s each on 16 vCPUs (Intel Xeon).", "melt and quench of the insulator on the channel with PET-MAD, 10 runs (306 atoms): 993 to 2,965 s each on 16 vCPUs (AMD EPYC, Intel Xeon).", "r²SCAN relaxation of the stack in our DFT code, 10 runs (402 atoms): 225 to 844 s each on 16 vCPUs (Intel Xeon)."]}